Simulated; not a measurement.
{"formula": "K8I3BrCl4", "space_group": "R-3m", "property": "orbital make-up of the electronic states", "method": {"name": "r²SCAN+rVV10, with Löwdin's projections of the states", "program": "our DFT code", "known_error": "In our tests on 61 crystals, our DFT code and VASP agreed within 0.05 eV on a centre and 1 point on a share nine times in ten, but another choice of orbitals often changes a share by 10 to 60% of itself, and typically moves a centre by 0.1 eV, or by 0.3 for an early metal's d and 0.7 for a metal's p."}, "notes": ["Our DFT code projects the states on free atoms' orbitals, made orthogonal by Löwdin's method, and our own script averages over energy, so counts and shares are approximate.", "A shell's centre is the mean energy of the middle 80% of its filled states, over all its element's atoms, and its marks are the means around their 10% and 90% points. Its count includes its share of the bonds, so a formally empty shell has one too.", "Energies are from the valence-band top, and states are counted down to −17 eV. A shell may have gaps between its marks, so its centre is a mean and needn't be a level. Weight in a distant band can pull a mark far out, and the centre too.", "The shares of the highest filled and the lowest empty state are means over any states that are degenerate with them. Those within 0.3 eV can differ, since a flatter band nearby can outweigh that state.", "These states are calculated without spin–orbit coupling, which would split Br 4p and I 5p.", "The remaining notes are on the crystal's structure and ground state.", "The gap of a halide in r²SCAN+rVV10 is typically 25 to 35% too narrow, by our tests.", "With spin–orbit coupling a gap in r²SCAN+rVV10 is usually too narrow, so it needn't be nearer the real one than the gap without."], "caution": "Some of these results are doubtful; see the notes after them.", "structure": {"cell": {"a": 9.272, "c": 22.8}, "sites": [["K", "6c", 0, 0, 0.2604], ["K", "18h", 0.1628, 0.8372, 0.5914], ["I", "9d", 0.5, 0, 0.5], ["Br", "3b", 0, 0, 0.5], ["Cl", "3a", 0, 0, 0], ["Cl", "9e", 0.5, 0, 0]], "relaxed_in": "r²SCAN+rVV10", "starting_structure": "a calculated one from the Alexandria database"}, "values": {"filled_shells": {"K 3p": {"electrons_per_atom": 6.0, "centre_eV": -12.18, "lower_mark_eV": -12.3, "upper_mark_eV": -12.1}, "I 5p": {"electrons_per_atom": 5.7, "centre_eV": -0.59, "lower_mark_eV": -1.2, "upper_mark_eV": -0.2}, "Br 4p": {"electrons_per_atom": 5.8, "centre_eV": -0.99, "lower_mark_eV": -1.3, "upper_mark_eV": -0.5}, "Cl 3p": {"electrons_per_atom": 5.8, "centre_eV": -1.72, "lower_mark_eV": -2.0, "upper_mark_eV": -1.4}}, "shares_within_0.3_eV_of_the_valence_band_top_percent": {"I 5p": 96, "Br 4p": 2, "Cl 3p": 1, "the rest": 1}, "shares_within_0.3_eV_of_the_conduction_band_bottom_percent": {"I 5p": 1, "Cl 3p": 1, "the rest": 98}, "shares_of_the_highest_filled_state_percent": {"I 5p": 94, "Br 4p": 4, "Cl 3p": 1, "the rest": 1}, "shares_of_the_lowest_empty_state_percent": {"the rest": 100}}, "ground_state": {"method": "r²SCAN+rVV10", "program": "our DFT code", "energy_above_hull_meV_per_atom": 19, "magnetic_order": "none"}, "notes_on_the_results": {"notes": ["The highest energy at which K 3p holds most of the states is −11.94 eV, and the next band begins 1.25 eV above that.", "The rest of the states lies in shells that aren't named, such as most elements' outer s, or in no orbital, as between the atoms. At the conduction-band bottom it is so large that the named shells are a poor description. Most metals' empty p shells aren't projected on, so their neighbours' counts and shares take in part of that weight."]}, "run_times": {"this_property": ["Our DFT code, r²SCAN+rVV10 single point with density of states (16 atoms, 4×4×4 k-mesh, 8×8×8 k-mesh for the density of states): 47 s on 16 vCPUs (Intel Xeon)."]}}